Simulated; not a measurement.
{"formula": "SrC2O2N2", "space_group": "R3c", "property": "band gap under pressure", "method": {"name": "r²SCAN, from cells of slightly less and more volume with the shape and atoms relaxed, at 0 K", "program": "dft", "known_error": "In our tests of r²SCAN on nine mostly stiff crystals without moments, the gap's dE/d ln V was on average 1.0 eV from the measured one and its dE/dP 7 meV per GPa, though a soft crystal's error per GPa can be many times that."}, "notes": ["The remaining notes are on the crystal's structure and ground state.", "The gap in r²SCAN is typically 20 to 30% too narrow, by our tests."], "caution": "Some of these results are doubtful; see the notes after them.", "structure": {"cell": {"a": 11.914, "c": 12.56}, "sites": [["Sr", "18b", 0.0049, 0.3573, 0], ["C", "18b", 0.1204, 0.022, 0.1416], ["C", "18b", 0.1263, 0.0423, 0.8811], ["O", "18b", 0.141, 0.4278, 0.8132], ["O", "18b", 0.1704, 0.4175, 0.5421], ["N", "18b", 0.023, 0.1247, 0.6405], ["N", "18b", 0.0442, 0.1306, 0.3827]], "relaxed_in": "r²SCAN", "starting_structure": "a measured one from the Crystallography Open Database"}, "values": {"gap_slope_with_pressure_meV_per_GPa": -68.2, "gap_slope_with_log_volume_eV": 3.66, "least_direct_gap_slope_with_log_volume_eV": 3.63, "hydrostatic_bulk_modulus_GPa": 53.7}, "ground_state": {"method": "r²SCAN", "program": "dft", "energy_above_hull_meV_per_atom": 0, "band_gap_eV": 4.47, "magnetic_order": "none"}, "notes_on_the_results": {"notes": ["With 2% less and more volume (steps of 0.02 in ln V), and the shape and atoms relaxed, the pressure changes by +1.14 and −1.01 GPa, which is a bulk modulus of 53.7 GPa. Each 1% of volume changes a by 0.15% and c by 0.71%.", "The r²SCAN gap changes by −76 meV when squeezed and by +70 meV when stretched, so dE/d ln V is 3.66 eV and dE/dP is −68.2 meV per GPa.", "The least direct gap changes by −76 meV when squeezed and by +70 meV when stretched, so its dE/d ln V is 3.63 eV and its dE/dP is −67.6 meV per GPa.", "Its elastic constants didn't settle whether the structure is mechanically stable, and these results are for it with its symmetry kept."]}, "run_times": {"this_property": ["r²SCAN relaxation in a fixed cell, 5 runs (42 atoms, 108 k-points): from 36 s (3 steps) to 57 s (5 steps) on 16 vCPUs (AMD EPYC), summing to 3.8 min.", "r²SCAN single point with band energies, 3 runs (42 atoms, 3×3×3 k-mesh, bands at 24 k-points): 22 to 25 s each on 16 vCPUs (AMD EPYC), summing to 71 s.", "Together these used 79 vCPU-minutes."]}}